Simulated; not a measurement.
{"formula": "Mg6CdZnO8", "space_group": "P4/mmm", "property": "infrared spectrum", "method": {"name": "r²SCAN, from the harmonic vibrations at Γ and the Born charges", "program": "dft", "known_error": "In our tests of r²SCAN on 200 measured infrared and Raman lines of 41 crystals, half of the frequencies were within 1.6% and nine in ten within 7%, soft ones worst, but no intensity was compared with a measurement."}, "notes": ["By symmetry, the optical modes are 3A1g + B1g + 4Eg, seen in Raman spectra alone; 8A2u + 11Eu, seen in infrared spectra alone; and 3B2u, seen in neither.", "Only a few kinds of bond are examined in naming a mode's motion, so it may also stretch others.", "The lines are at their harmonic, transverse frequencies. Stability away from Γ wasn't calculated. Intensities are areas, averaged over directions and for a mole of the formula as it's written. A relative one has the largest as 100, and is null where symmetry forbids the line. Brackets give the direction of the field that is absorbed. Only the main shares of the kinetic energy are given.", "The remaining notes are on the crystal's structure and ground state.", "The gap of an oxide of Zn, Cd, In or tetravalent Sn in r²SCAN is often half the real one."], "structure": {"cell": {"a": 4.32, "c": 8.57}, "sites": [["Mg", "1a", 0, 0, 0], ["Mg", "1b", 0, 0, 0.5], ["Mg", "4i", 0, 0.5, 0.2565], ["Cd", "1c", 0.5, 0.5, 0], ["Zn", "1d", 0.5, 0.5, 0.5], ["O", "2e", 0, 0.5, 0.5], ["O", "2f", 0, 0.5, 0], ["O", "2g", 0, 0, 0.25], ["O", "2h", 0.5, 0.5, 0.2651]], "relaxed_in": "r²SCAN", "starting_structure": "a calculated one from the Materials Project"}, "values": {"infrared_active_lines": 19, "strongest_line_cm-1": 304, "its_intensity_km_per_mol": 5083, "total_intensity_km_per_mol": 9879, "highest_polar_longitudinal_frequency_cm-1": 686, "lines": [{"frequency_cm-1": 117, "symmetry": "Eu (⊥ c)", "relative_intensity": 0, "raman_active": false, "kinetic_energy": "Cd 51%, Zn 31%"}, {"frequency_cm-1": 156, "symmetry": "A2u (∥ c)", "relative_intensity": 2, "raman_active": false, "kinetic_energy": "Cd 56%, Mg 22%, O 21%"}, {"frequency_cm-1": 164, "symmetry": "Eu (⊥ c)", "relative_intensity": 6, "raman_active": false, "kinetic_energy": "Zn 49%, Mg 20%, O 20%"}, {"frequency_cm-1": 200, "symmetry": "Eg", "relative_intensity": null, "raman_active": true, "kinetic_energy": "Mg 74%, O 26%"}, {"frequency_cm-1": 229, "symmetry": "A2u (∥ c)", "relative_intensity": 0, "raman_active": false, "kinetic_energy": "Zn 66%, Cd 16%"}, {"frequency_cm-1": 262, "symmetry": "Eu (⊥ c)", "relative_intensity": 0, "raman_active": false, "kinetic_energy": "Mg 89%"}, {"frequency_cm-1": 266, "symmetry": "B2u", "relative_intensity": null, "raman_active": false, "kinetic_energy": "Mg 87%"}, {"frequency_cm-1": 271, "symmetry": "A2u (∥ c)", "relative_intensity": 9, "raman_active": false, "kinetic_energy": "Mg 65%, O 29%", "motion": "stretches Mg–O"}, {"frequency_cm-1": 283, "symmetry": "Eu (⊥ c)", "relative_intensity": 4, "raman_active": false, "kinetic_energy": "Mg 67%, O 25%"}, {"frequency_cm-1": 293, "symmetry": "B2u", "relative_intensity": null, "raman_active": false, "kinetic_energy": "O 98%", "motion": "stretches Mg–O"}, {"frequency_cm-1": 302, "symmetry": "A1g", "relative_intensity": null, "raman_active": true, "kinetic_energy": "Mg 71%, O 29%"}, {"frequency_cm-1": 304, "symmetry": "Eu (⊥ c)", "relative_intensity": 100, "raman_active": false, "kinetic_energy": "O 51%, Mg 49%", "motion": "stretches Mg–O"}, {"frequency_cm-1": 317, "symmetry": "B1g", "relative_intensity": null, "raman_active": true, "kinetic_energy": "Mg 100%"}, {"frequency_cm-1": 330, "symmetry": "Eg", "relative_intensity": null, "raman_active": true, "kinetic_energy": "Mg 97%", "motion": "stretches Mg–O"}, {"frequency_cm-1": 330, "symmetry": "Eu (⊥ c)", "relative_intensity": 5, "raman_active": false, "kinetic_energy": "O 72%, Mg 28%", "motion": "stretches Mg–O"}, {"frequency_cm-1": 334, "symmetry": "Eg", "relative_intensity": null, "raman_active": true, "kinetic_energy": "O 74%, Mg 26%", "motion": "stretches Mg–O"}, {"frequency_cm-1": 345, "symmetry": "A2u (∥ c)", "relative_intensity": 35, "raman_active": false, "kinetic_energy": "Mg 58%, O 41%", "motion": "stretches Mg–O"}, {"frequency_cm-1": 350, "symmetry": "Eu (⊥ c)", "relative_intensity": 3, "raman_active": false, "kinetic_energy": "Mg 89%", "motion": "stretches Mg–O"}, {"frequency_cm-1": 357, "symmetry": "Eu (⊥ c)", "relative_intensity": 0, "raman_active": false, "kinetic_energy": "O 91%", "motion": "stretches Mg–O"}, {"frequency_cm-1": 374, "symmetry": "A2u (∥ c)", "relative_intensity": 6, "raman_active": false, "kinetic_energy": "Mg 92%", "motion": "stretches Mg–O"}, {"frequency_cm-1": 403, "symmetry": "Eu (⊥ c)", "relative_intensity": 0, "raman_active": false, "kinetic_energy": "O 96%", "motion": "stretches Zn–O and Mg–O"}, {"frequency_cm-1": 442, "symmetry": "Eg", "relative_intensity": null, "raman_active": true, "kinetic_energy": "O 97%"}, {"frequency_cm-1": 447, "symmetry": "A2u (∥ c)", "relative_intensity": 0, "raman_active": false, "kinetic_energy": "O 92%"}, {"frequency_cm-1": 454, "symmetry": "B2u", "relative_intensity": null, "raman_active": false, "kinetic_energy": "O 90%", "motion": "stretches Mg–O"}, {"frequency_cm-1": 458, "symmetry": "A1g", "relative_intensity": null, "raman_active": true, "kinetic_energy": "O 91%"}, {"frequency_cm-1": 488, "symmetry": "Eu (⊥ c)", "relative_intensity": 0, "raman_active": false, "kinetic_energy": "O 95%"}, {"frequency_cm-1": 532, "symmetry": "A2u (∥ c)", "relative_intensity": 11, "raman_active": false, "kinetic_energy": "O 82%", "motion": "stretches Zn–O and Mg–O"}, {"frequency_cm-1": 565, "symmetry": "A2u (∥ c)", "relative_intensity": 0, "raman_active": false, "kinetic_energy": "O 89%"}, {"frequency_cm-1": 614, "symmetry": "Eu (⊥ c)", "relative_intensity": 12, "raman_active": false, "kinetic_energy": "O 93%"}, {"frequency_cm-1": 629, "symmetry": "A1g", "relative_intensity": null, "raman_active": true, "kinetic_energy": "O 80%, Mg 20%"}]}, "ground_state": {"method": "r²SCAN", "program": "dft", "energy_above_hull_meV_per_atom": 79, "magnetic_order": "none"}, "notes_on_the_results": {"notes": ["The Born charges, as means over directions and each element's atoms, are 2.04 for Mg, 2.25 for Cd, 2.32 for Zn and −2.10 for O."]}, "run_times": {"this_property": ["r²SCAN DFPT Γ-point phonons, permittivity and Born charges with their ground state (16 atoms, 64 k-points, further k-points of its own for the field's response): 37 s on 16 vCPUs (AMD EPYC)."]}}